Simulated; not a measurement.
{"formula": "K2Ca(CO3)2", "space_group": "R-3m", "property": "the elastic constants, and the bulk, shear and Young's moduli", "method": {"name": "small strains, starting from the crystal as relaxed in revPBE+D3", "program": "our DFT code", "run_in": "revPBE+D3", "as_run": ["Our DFT code strained the relaxed crystal, in revPBE+D3."], "by_quantity": ["bulk modulus: revPBE+D3, Hill's mean"], "in_general": "The cell is strained slightly along each independent direction, its atoms are relaxed, and the elastic constants are read from the stresses, in the ground state's own method and magnetic order. The moduli are Hill's means for a dense polycrystal at 0 K. They say how a perfect crystal gives at first, and nothing of when it yields or breaks. Our DFT code, VASP or ABINIT gives the forces and stresses, and our own scripts fit the constants to them. Outside our DFT code they also relax the atoms, and they correct VASP's stress for its cutoff."}, "notes": ["Our DFT code strained the relaxed crystal, in revPBE+D3."], "caution": "Some of these results are doubtful; see the notes after them.", "values": {"bulk_modulus_in_GPa": 45, "shear_modulus_in_GPa": 22, "Young's_modulus_in_GPa": 56}, "structure": {"cell": {"a": 5.439, "c": 18.141}, "sites": [["K", "6c", 0, 0, 0.2115], ["Ca", "3a", 0, 0, 0], ["C", "6c", 0, 0, 0.4114], ["O", "18h", 0.1379, 0.8621, 0.5881]], "relaxed_in": "revPBE+D3", "starting_structure": "a measured one from the Crystallography Open Database"}, "notes_on_the_results": {"notes": ["Elastic constants in GPa (atoms relaxed under strains of about 1%, x along a and y in the plane of a and b): C₁₁ = 116, C₁₂ = 36.4, C₁₃ = 24.7, C₃₃ = 46.9, C₄₄ = 11.8, C₁₄ = −4.9.", "A polycrystal, by Hill's mean: bulk modulus 45.1 GPa, shear modulus 21.5 GPa, Young's modulus 55.7 GPa, Poisson's ratio 0.29. The crystal is so anisotropic that the mean is only a rough guide, since Reuss's and Voigt's bounds put the shear modulus between 17.6 and 25.4 GPa."]}, "run_times": {"this_calculation": ["Our DFT code, revPBE+D3 relaxation in a fixed cell for the elastic constants, 4 runs (11 atoms, 162 k-points, 6 steps): 6 to 7 s each on 16 vCPUs (AMD EPYC), summing to 26 s.", "Our DFT code, revPBE+D3 relaxation in a fixed cell for the elastic constants (11 atoms, 162 k-points, 1 step): 3 s on 4 vCPUs (AMD EPYC).", "Together these used 7.1 vCPU-minutes."]}}